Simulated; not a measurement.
{"formula": "Al6C3N2", "space_group": "R-3m", "property": "point defect", "of": {"defect": "C on Al's site", "site": ["Al", "6c", 0, 0, 0.1893]}, "method": {"name": "r²SCAN supercell at one k-point, searched from several starting structures in PBEsol, relaxed in VASP, given its energies by single points in our DFT code, corrected for its size, and set against HSE06's band edges", "program": "VASP 6.6.1 for the supercells' structures, with our DFT code for their energies, our DFT code for the band edges and the permittivity, and pydefect 0.10.1 for the correction", "known_error": "This sort of defect wasn't checked systematically, but donors' levels deeper than 0.1 eV were 0.4 eV from measured ones on average, and anion vacancies' 0.6 eV; formation energies were 0.5 eV off for Schottky and Frenkel pairs, nearly all in halides, and a like calculation of neutral oxygen vacancies was 0.8 eV off; those tests had no host whose gap r²SCAN closes. All those tests but the oxygen vacancies' had VASP's energies for the supercells, and not our DFT code's. The cells weren't relaxed again in our DFT code, which would usually change the energies only slightly."}, "caution": "Some of these results are doubtful; see the notes after them.", "values": {"host_band_gap_eV": 0.41, "stable_charges": [1, 0], "further_charges_may_be_stable": true, "transition_levels": [{"charges": "+1/0", "above_valence_band_eV": null, "below_conduction_band_eV": null}], "formation_energy_with_fermi_level_at_valence_band_top_eV": {"+1": 1.86, "0": null}, "formation_energy_with_fermi_level_in_mid_gap_eV": 2.07, "growth_for_these_energies": {"favours_the_defect": "most", "chemical_potentials_from_elements_at_0_K_eV": {"C": 0.0, "Al": -0.39}, "in_equilibrium_with": ["the phases into which the crystal would decompose, in its place", "elemental C", "solid AlN from the Materials Project"]}, "opposite_growth": {"chemical_potentials_from_elements_at_0_K_eV": {"C": -0.51, "Al": 0.0}, "in_equilibrium_with": ["the phases into which the crystal would decompose, in its place", "elemental Al", "solid AlN from the Materials Project"], "adds_to_formation_energy_eV": 0.9}}, "structure": {"cell": {"a": 3.257, "c": 40.257}, "sites": [["Al", "6c", 0, 0, 0.0873], ["Al", "6c", 0, 0, 0.1893], ["Al", "6c", 0, 0, 0.3087], ["C", "3a", 0, 0, 0], ["C", "6c", 0, 0, 0.1349], ["N", "6c", 0, 0, 0.2636]], "relaxed_in": "r²SCAN", "starting_structure": "a measured one from the Crystallography Open Database"}, "ground_state": {"method": "r²SCAN", "program": "our DFT code", "energy_above_hull_meV_per_atom": 101, "magnetic_order": "none"}, "notes_on_the_results": {"notes": ["Charges from +1 to −1 were calculated, in a supercell of 99 atoms whose images lie 9.8 Å apart. There, at one mean-value k-point, away from Γ, VASP relaxed eleven defect structures with PBEsol, and then, with r²SCAN, the best at each charge that the defect held. A relaxation stops, often at its first step in the second functional, once it is predicted to gain under 4 meV more in the first or 8 meV in the second, and that gain is counted. One that runs out of steps may have up to 50 meV left. The size correction (after Kumagai and Oba) uses a static permittivity of 12.2 to 13.2 by axis, from our DFT code's perturbation theory with r²SCAN. That functional gives this crystal next to no gap, so the permittivity is a rough one, from a coarse k-mesh that avoids the points of high symmetry, and with the response to a field in HSE06. Of three sites it is on the one that is lowest at a charge of +1, by 2.33 and 2.89 eV in PBEsol. Its other charges were started only there, and on another site its levels may differ.", "Aligned by the mean electrostatic potential, HSE06's valence-band top lies 0.47 eV below r²SCAN's, and its conduction-band bottom 0.08 eV below r²SCAN's, whose gap is 0.02 eV with the supercell's settings. Since its bands meet or nearly do, r²SCAN's edges needn't be the same states as HSE06's, so whatever rests on them is rough. Unless it is said below, a deep level stays put while those edges move, so its depth changes by that edge's shift.", "The formation energies and levels are from single points in our DFT code with r²SCAN, at the same k-point, on the structures that VASP relaxed: the perfect cell's and the defect's at charges of +1 and −1. The elements' energies are our DFT code's too, as the chemical potentials are. The structures, the spins, the orbitals that decide which states count and the band masses are VASP's. So are r²SCAN's own gap and band edges above.", "The level (+1/0) isn't settled: at a charge of 0, not every starting structure settled in the search for a distortion that traps its electron. It isn't known whether the defect can turn negative.", "At a charge of +1, it has 3 C at 1.52 Å, where Al had 4 C at 1.92 to 2.19 Å (of which 1 C is now 2.77 Å away), and lies 0.3 Å off the site.", "These energies put the crystal 101 meV per atom above its competing phases of other formulas, so it is taken as level with them, which narrows the chemical potentials' range or fixes them.", "At a charge of −1 the extra electrons spread widely from each of the search's usual starting structures that settled in PBEsol, whose conduction band lies too low. So four distorted starting structures were relaxed again at a k-point where that band lies 0.40 eV higher. The lowest structure that kept those electrons localised was relaxed in r²SCAN at the usual k-point, and kept them there too.", "These further numbers aren't settled. With a calculated band mass of 0.43 free-electron masses, a hydrogen-like model would bind the electron at a charge of 0 by roughly 0.035 eV.", "These numbers aren't settled, and are only for information. With the Fermi level at the valence-band top, the formation energy came out at 2.23 eV or less at a charge of 0. A bound isn't a run's energy, but that of the next charge with a weakly bound carrier added.", "With the Fermi level at the valence-band top, the formation energy is 3.62 eV at a charge of −1. By these runs that charge is never stable, and in a larger cell the defect may not keep it.", "N₂ is taken as no richer than at 1000 K and 1 bar, and all else is at 0 K. No growth is in equilibrium with so unstable a crystal. Its own atoms' chemical potentials are on average 0.10 eV higher than those that are used, and one element's may be several times that, which would shift the formation energies, but not the levels.", "With so narrow a gap in r²SCAN the bands are far from parabolic, so the band mass is rough, and so is a shallow level's depth. Only the nearest neighbours are listed, so longer bonds may be left out.", "The remaining notes are on the crystal's structure and ground state.", "The ground state's bands, in r²SCAN, touch or overlap only slightly, and that functional can close a real gap."]}, "run_times": {"this_property": ["Our DFT code, r²SCAN single point, 4 runs: from 5 s (11 atoms, 100 k-points) to 85 s (99 atoms, 1 k-point, charged cell) on 4 vCPUs, summing to 2.3 min.", "Our DFT code, HSE06 single point (11 atoms, 128 k-points): 14 s on 16 vCPUs (AMD EPYC).", "Our DFT code, r²SCAN single point with band energies (11 atoms, 196 k-points, bands at 4 k-points): 6 s on 4 vCPUs (AMD EPYC).", "Our DFT code, r²SCAN DFPT permittivity and Born charges with their ground state (11 atoms, 100 k-points): 41 s on 16 vCPUs (AMD EPYC).", "Our DFT code, HSE06 DFPT permittivity and Born charges with their ground state (11 atoms, 100 k-points): 31 min on 16 vCPUs (AMD EPYC).", "Our DFT code, r²SCAN DFPT Γ-point phonons with their ground state (11 atoms, 100 k-points): 2.1 min on 16 vCPUs (AMD EPYC).", "pydefect, finite-size charge corrections, 11 runs: 2 to 3 s each on 4 vCPUs (AMD EPYC), summing to 26 s.", "Its runs, timed or not, include those on the perfect crystal, and any on an element, but not those behind its hull of competing phases."]}}